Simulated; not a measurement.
{"formula": "SmEr3S6", "space_group": "P2_1/m", "property": "surface energy and band edges", "of": {"face": "(0 0 1)", "termination": "S, with Er at 0.28 Å beneath it as cut"}, "method": {"name": "r²SCAN on a slab, with HSE06 for the band edges that are marked so", "program": "our DFT code", "known_error": "In our tests on ten faces, ionisation energies were on average 0.4 eV off in HSE06 and 0.8 in r²SCAN, and up to 1.1 and 1.7 too low (MgO), and seven faces' affinities 0.3 and 0.4 eV off on average, and up to 0.9 and 1.2; the surface energy is untested."}, "notes": ["The cut breaks 13.9 Er–S (2.74 to 2.76 Å) bonds per nm², for the two new faces together.", "The slab is bare and stoichiometric. A learned potential (PET-OMat) chose its cut and starting positions, from which r²SCAN relaxed it, with its middle held. A reconstruction may have been missed.", "The remaining notes are on the crystal's structure and ground state.", "Sm and Er are calculated as trivalent, with their 4f electrons held in the core, so those moments and levels are left out. Their PAW files are pslibrary's, regenerated with an added f projector that was set by agreement with VASP.", "Sm's empty 4f level may really lie below the conduction band, and narrow the gap.", "The gap in r²SCAN is typically 20 to 30% too narrow, by our tests."], "caution": "Some of these results are doubtful; see the notes after them.", "values": {"surface_energy_J_per_m2": 1.03, "ionisation_energy_eV": 5.2, "electron_affinity_eV": 3.84, "ionisation_energy_hse06_eV": 5.53, "electron_affinity_hse06_eV": 3.69, "gap_at_face_eV": 1.36, "tensile_surface_stress_averaged_over_directions_N_per_m": 0.8, "outer_atoms_move_out_from_slab_middle_A": {"S": 0.12}}, "structure": {"cell": {"a": 10.965, "b": 3.933, "c": 11.23, "beta": 108.84}, "sites": [["Sm", "2e", 0.0475, 0.25, 0.1938], ["Er", "2e", 0.1613, 0.25, 0.5858], ["Er", "2e", 0.4384, 0.25, 0.3324], ["Er", "2e", 0.681, 0.25, 0.0023], ["S", "2e", 0.1159, 0.25, 0.9633], ["S", "2e", 0.3955, 0.25, 0.56], ["S", "2e", 0.4775, 0.25, 0.1122], ["S", "2e", 0.738, 0.25, 0.7733], ["S", "2e", 0.8046, 0.25, 0.2511], ["S", "2e", 0.9183, 0.25, 0.5949]], "relaxed_in": "r²SCAN", "starting_structure": "a calculated one from the Materials Project", "slab": {"atoms": 40, "thickness_A": 21.3, "surface_cell": {"a": 3.93, "b": 10.96, "gamma": 90.0}}}, "ground_state": {"method": "r²SCAN", "program": "our DFT code", "energy_above_hull_meV_per_atom": 0, "magnetic_order_without_4f_moments": "none"}, "notes_on_the_results": {"notes": ["The surface stress isn't converged with thickness: a thinner slab gives 0.1 N/m.", "The band edges leave out the 4f levels of Sm and Er, which may really lie in the gap and set the ionisation energy or the affinity."]}, "run_times": {"this_property": ["The learned potential PET-OMat, first guess at the structure, which DFT may not use (20 atoms): 14 s on 4 vCPUs (AMD EPYC).", "The learned potential PET-OMat, screening and relaxations of candidate slabs, 3 runs (at most 128 atoms): from 1.7 min (1 face) to 8.2 min (13 faces) on 16 vCPUs, summing to 12 min.", "Our DFT code, r²SCAN relaxation in a fixed cell, 6 runs (cell with vacuum): from 14 s (20 atoms, 10 k-points, 6 steps) to 1.9 min (100 atoms, 5 k-points, 7 steps) on 16 vCPUs (AMD EPYC), summing to 4.3 min.", "Our DFT code, r²SCAN single point, 7 runs: from 8 s (20 atoms, 80 k-points) to 64 s (100 atoms, 8 k-points, cell with vacuum) on 16 vCPUs (AMD EPYC), summing to 3.2 min.", "Our DFT code, r²SCAN single point, 7 runs (20 atoms): from 14 s (8 k-points, cell with vacuum) to 21 s (12 k-points, cell with vacuum) on 4 vCPUs (AMD EPYC), summing to 2.2 min.", "Our DFT code, r²SCAN single point with band energies, 3 runs (cell with vacuum): from 36 s (40 atoms, 12 k-points, bands at 21 k-points) to 1.9 min (100 atoms, 8 k-points, bands at 15 k-points) on 16 vCPUs (AMD EPYC), summing to 3.1 min.", "Our DFT code, r²SCAN single point with band energies, 2 runs (20 atoms, bands at 1 k-point): 13 s (18 k-points) and 20 s (48 k-points) on 4 vCPUs (AMD EPYC).", "Our DFT code, HSE06 single point, 2 runs: 2.5 min (20 atoms, 48 k-points) and 32 min (60 atoms, 5 k-points, cell with vacuum) on 32 vCPUs (AMD EPYC).", "Our DFT code, HSE06 single point, 2 runs (20 atoms, 8 k-points, cell with vacuum): 3.9 to 5.0 min each on 16 vCPUs.", "Together these used 27 vCPU-hours.", "These runs were for 3 cuts of its faces together."]}}